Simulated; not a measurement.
{"material": "amorphous SiO₂/largely crystalline HfO₂ with an oxide layer of U", "family": "dipole layers between amorphous silica and largely crystalline hafnia", "design": {"dopant": "U", "codopant": null, "share": 50}, "added_cations_1e14_per_cm2": {"U": 7.26}, "method": "Learned potentials made this structure. NEP89 quenched the two films, and PET-MAD relaxed them, and then, with every mass set to 25 u, melted the middle of the stack at 5000 K, held it at 3200 K for 4.5 ps, cooled it to 1400 K in 9 ps and then to 100 K, and relaxed it. r²SCAN at 500 eV (PAW, Γ point, dipole correction) then relaxed it for up to 12 steps, towards 0.12 eV/Å. Atoms tagged 0 stayed where the potentials put them, and those tagged 2 moved as one body. The undoped stacks' and crystalline oxides' values were calculated beforehand in the DFT code, with the same PAW files. A threshold shift is the vacuum step of a blank, which is the same stack with a layer of HfO₂, less this stack's.", "check_against_measurements": "This method missed its check: for six elements, differences between mean shifts were 0.32 V off, where 0.25 was allowed and predicting no change gives 0.44. That supports a large change's direction, and not its size. The other quantities are unchecked. No measured shift was compared for U.", "limits": "There is no silicon channel, gate metal or fixed charge, and the layer was put at the interface by hand. The potentials have no explicit long-range electrostatics. PET-MAD's energies favour large dipoles more than r²SCAN's do, so it probably exaggerates differences between layers. The slab's free faces can set its gap. The melt's height is fixed by an assumed volume for each oxide, which the added thickness mostly repeats.", "note": "This is one small glass. Its step scatters from glass to glass by 0.6 to 1.2 V, depending on the layer, so only the mean of many is a prediction. A state's shares are as the DFT code divides it among the atoms, and another division would give other shares.", "zero_of_the_shifts": "The blank only adds HfO₂ to HfO₂, which should shift nothing, yet its vacuum step lies 0.26 ± 0.05 V from that of the stack with no layer, for an unknown cause. So the zero of these shifts is unsure by about that much, and those from the blank were mostly more negative than the measured ones.", "threshold_shift_of_all_cells_V": {"mean": -0.264, "standard_error": 0.067, "cells": 119, "mean_from_the_stack_with_no_layer": -0.005}, "r2SCAN": {"vacuum_step_hafnia_less_silica_eV": -1.315, "slab_gap_eV": 1.503, "highest_filled_state_shares": {"O": 0.77, "Si": 0.0, "Hf": 0.02, "U": 0.21}, "lowest_empty_state_shares": {"O": 0.13, "Si": 0.0, "Hf": 0.01, "U": 0.86}, "threshold_shift_V": 0.349, "largest_force_left_eV_per_angstrom": 0.104, "dopants": {"U": {"effective_coordination_number": 4.58, "oxygen_bond_angstrom": 2.007, "share_of_its_oxygens_on_Si": 0.18, "share_of_its_oxygens_on_Hf": 0.62}}, "Si_O_Si_bridges": 43, "oxygens_on_one_Si": 10, "O_O_bonds": 0}, "HSE06_on_that_structure": {"vacuum_step_hafnia_less_silica_eV": -1.443, "slab_gap_eV": 2.679}, "structure_from_the_learned_potentials": {"cell_angstrom": [10.5, 10.5, 31.0], "elements": "O Si Si Si O O O Si O O O O O O O Si O O Si Si O O Si O O Si O O Si O Si O Si O Si O O O Si O O O O O Si Si O O O Si O O O O Si O O Si O O O O O Si O Si O Si Si Si O O O O Hf O O O Hf Hf O Hf O Hf Hf O O Hf O O O O Hf O O O O Hf Hf O O O Hf O O Hf O O O O Hf O Hf Hf O O Hf Hf Hf O O O O O O O O O Hf O O Hf Hf Hf Hf O O O O Hf O O O O O O O O U O O U O U O O O O U O O U O O U O O U O U O O O O O O", "tags": "00010101100101010011101101110001011110000001000010010101011110101100010112121211111222221212111212222222112122211212121121221211112122121122211111111111111111111111111111111111", "positions_angstrom": [[7.743, 0.365, 5.784], [9.655, 6.299, 8.403], [7.18, 1.645, 6.659], [9.941, 5.772, 11.275], [1.966, 5.513, 5.986], [2.784, 3.913, 9.937], [10.245, 7.582, 7.618], [2.052, 9.451, 10.561], [1.307, 0.294, 11.104], [6.762, 8.245, 5.59], [7.498, 1.3, 8.237], [9.366, 0.983, 10.346], [8.402, 5.485, 7.752], [3.471, 9.457, 11.315], [0.429, 5.288, 8.324], [1.536, 8.365, 14.534], [3.124, 0.401, 7.011], [3.268, 7.054, 7.748], [10.356, 8.416, 12.2], [1.702, 3.915, 11.12], [6.615, 5.764, 11.618], [9.973, 4.476, 6.033], [5.084, 6.223, 11.533], [1.96, 7.374, 17.916], [5.882, 6.712, 7.577], [10.163, 6.249, 15.666], [9.137, 9.251, 11.659], [7.154, 10.151, 10.35], [1.796, 0.036, 7.88], [5.55, 1.588, 6.46], [4.544, 6.226, 8.335], [0.359, 8.971, 13.626], [3.195, 3.532, 8.427], [9.362, 6.529, 9.958], [3.497, 4.152, 13.511], [8.898, 2.525, 17.164], [2.289, 4.248, 17.935], [1.057, 1.199, 8.775], [6.973, 10.341, 8.786], [4.412, 6.795, 5.45], [4.245, 4.676, 7.953], [9.366, 8.758, 5.598], [4.045, 2.17, 8.536], [4.234, 5.25, 12.546], [7.913, 9.271, 6.179], [8.308, 4.665, 6.355], [7.144, 5.593, 5.551], [2.264, 9.379, 8.926], [2.324, 3.571, 12.556], [2.872, 6.86, 6.171], [5.365, 10.351, 8.428], [4.62, 6.338, 9.966], [7.734, 9.245, 7.828], [1.069, 8.27, 11.113], [6.051, 6.814, 5.965], [0.558, 2.839, 10.785], [7.751, 3.126, 6.329], [8.386, 0.12, 11.306], [6.923, 4.168, 18.058], [4.597, 2.939, 17.106], [9.769, 6.912, 12.455], [1.903, 3.441, 7.415], [9.006, 4.605, 11.86], [0.908, 4.65, 6.892], [0.982, 5.362, 11.161], [4.055, 8.835, 12.681], [0.64, 10.018, 6.909], [0.274, 8.526, 6.418], [4.538, 0.976, 7.578], [0.423, 1.347, 10.252], [1.712, 7.989, 5.78], [9.386, 7.6, 15.994], [8.764, 0.663, 21.692], [2.213, 5.893, 23.728], [4.054, 9.058, 15.664], [10.186, 2.398, 23.522], [6.572, 1.641, 15.362], [2.214, 9.394, 23.731], [4.492, 2.376, 21.388], [7.371, 7.639, 20.2], [8.856, 4.032, 21.672], [9.983, 5.946, 21.436], [8.523, 9.408, 19.928], [3.68, 9.392, 25.129], [6.344, 0.649, 24.027], [7.46, 2.401, 23.729], [4.932, 5.899, 23.544], [6.344, 7.647, 24.027], [5.685, 2.24, 19.77], [4.975, 0.646, 25.501], [8.136, 2.392, 19.827], [7.79, 4.149, 25.545], [4.655, 9.42, 21.41], [3.61, 4.258, 21.581], [6.104, 4.131, 21.867], [7.457, 9.399, 23.732], [0.872, 6.071, 19.973], [3.68, 2.392, 25.129], [8.937, 2.398, 25.109], [10.229, 7.648, 25.476], [7.788, 0.65, 25.544], [10.185, 5.897, 23.522], [3.679, 5.893, 25.126], [4.932, 9.398, 23.546], [0.078, 1.373, 19.597], [7.248, 0.497, 20.243], [2.532, 7.642, 25.545], [6.062, 5.954, 19.981], [2.532, 4.143, 25.544], [4.975, 7.644, 25.502], [1.1, 0.643, 24.01], [4.749, 9.805, 13.788], [4.721, 5.977, 21.433], [1.1, 4.142, 24.007], [3.343, 9.421, 19.56], [2.531, 0.642, 25.55], [2.438, 5.839, 16.524], [8.937, 5.896, 25.109], [2.057, 0.609, 19.704], [7.588, 7.48, 18.09], [10.23, 4.144, 25.478], [6.985, 6.589, 14.65], [10.227, 0.647, 25.477], [4.975, 4.146, 25.503], [6.086, 7.643, 21.918], [4.933, 2.399, 23.546], [6.038, 0.644, 21.891], [2.712, 2.476, 20.17], [2.175, 4.404, 20.073], [3.512, 0.578, 21.425], [2.214, 2.391, 23.731], [7.297, 4.288, 20.239], [1.099, 7.644, 24.007], [8.936, 9.397, 25.109], [9.97, 9.37, 21.4], [7.459, 5.898, 23.73], [8.821, 7.655, 21.683], [3.521, 7.718, 21.566], [7.79, 7.647, 25.544], [6.344, 4.148, 24.028], [10.185, 9.397, 23.522], [7.072, 3.606, 13.591], [0.829, 0.675, 21.853], [6.025, 9.326, 19.979], [0.804, 9.364, 19.841], [5.061, 7.689, 12.208], [1.122, 6.825, 15.023], [7.069, 0.526, 17.998], [3.276, 2.084, 16.044], [8.549, 5.854, 20.003], [2.889, 4.595, 14.96], [0.325, 3.141, 17.589], [9.386, 5.227, 14.716], [6.121, 1.572, 13.542], [2.86, 8.15, 13.579], [0.092, 3.802, 19.398], [2.389, 1.249, 14.737], [3.431, 5.986, 19.744], [2.166, 7.722, 19.807], [0.3, 5.401, 16.872], [5.474, 1.614, 11.884], [9.987, 2.33, 21.256], [5.593, 8.726, 16.904], [0.835, 2.831, 15.879], [6.836, 2.353, 17.645], [7.464, 9.448, 14.965], [3.824, 7.073, 16.008], [7.464, 8.379, 16.423], [0.889, 4.156, 21.822], [7.768, 5.418, 13.364], [0.813, 7.702, 21.875], [1.999, 1.4, 17.842], [2.037, 9.238, 15.756], [4.264, 0.382, 16.486], [4.427, 2.921, 14.052], [7.933, 0.842, 12.647]]}, "structure_after_r2SCAN": {"cell_angstrom": [10.5, 10.5, 31.0], "elements": "O Si Si Si O O O Si O O O O O O O Si O O Si Si O O Si O O Si O O Si O Si O Si O Si O O O Si O O O O O Si Si O O O Si O O O O Si O O Si O O O O O Si O Si O Si Si Si O O O O Hf O O O Hf Hf O Hf O Hf Hf O O Hf O O O O Hf O O O O Hf Hf O O O Hf O O Hf O O O O Hf O Hf Hf O O Hf Hf Hf O O O O O O O O O Hf O O Hf Hf Hf Hf O O O O Hf O O O O O O O O U O O U O U O O O O U O O U O O U O O U O U O O O O O O", "tags": "00010101100101010011101101110001011110000001000010010101011110101100010112121211111222221212111212222222112122211212121121221211112122121122211111111111111111111111111111111111", "positions_angstrom": [[7.743, 0.365, 5.784], [9.655, 6.299, 8.403], [7.18, 1.645, 6.659], [10.013, 5.794, 11.253], [1.966, 5.513, 5.986], [2.808, 3.899, 9.944], [10.245, 7.582, 7.618], [2.105, 9.475, 10.558], [1.349, 0.307, 11.108], [6.762, 8.245, 5.59], [7.498, 1.3, 8.237], [9.405, 0.966, 10.295], [8.402, 5.485, 7.752], [3.548, 9.516, 11.268], [0.429, 5.288, 8.324], [1.663, 8.376, 14.521], [3.124, 0.401, 7.011], [3.268, 7.054, 7.748], [10.44, 8.434, 12.21], [1.734, 3.905, 11.128], [6.646, 5.728, 11.675], [9.973, 4.476, 6.033], [5.134, 6.234, 11.518], [2.158, 7.447, 17.842], [5.882, 6.712, 7.577], [10.368, 6.194, 15.596], [9.217, 9.259, 11.663], [7.202, 10.123, 10.345], [1.796, 0.036, 7.88], [5.55, 1.588, 6.46], [4.544, 6.226, 8.335], [0.459, 8.962, 13.637], [3.195, 3.532, 8.427], [9.399, 6.551, 9.96], [3.57, 4.162, 13.468], [9.054, 2.594, 17.052], [2.538, 4.253, 17.85], [1.057, 1.199, 8.775], [6.973, 10.341, 8.786], [4.412, 6.795, 5.45], [4.245, 4.676, 7.953], [9.366, 8.758, 5.598], [4.045, 2.17, 8.536], [4.231, 5.308, 12.523], [7.913, 9.271, 6.179], [8.308, 4.665, 6.355], [7.144, 5.593, 5.551], [2.264, 9.379, 8.926], [2.372, 3.564, 12.559], [2.872, 6.86, 6.171], [5.365, 10.351, 8.428], [4.659, 6.345, 9.96], [7.734, 9.245, 7.828], [1.16, 8.278, 11.136], [6.051, 6.814, 5.965], [0.582, 2.836, 10.807], [7.751, 3.126, 6.329], [8.45, 0.107, 11.269], [7.175, 4.252, 17.965], [4.922, 2.974, 16.996], [9.851, 6.923, 12.442], [1.903, 3.441, 7.415], [9.076, 4.62, 11.83], [0.908, 4.65, 6.892], [1.045, 5.368, 11.156], [4.178, 8.898, 12.609], [0.64, 10.018, 6.909], [0.274, 8.526, 6.418], [4.538, 0.976, 7.578], [0.455, 1.35, 10.254], [1.712, 7.989, 5.78], [9.624, 7.542, 15.986], [8.989, 0.791, 21.605], [2.454, 6.017, 23.616], [4.191, 9.098, 15.556], [10.427, 2.522, 23.409], [6.685, 1.604, 15.309], [2.454, 9.518, 23.618], [4.771, 2.486, 21.28], [7.61, 7.765, 20.101], [9.07, 4.164, 21.567], [10.217, 6.047, 21.327], [8.77, 9.534, 19.835], [3.92, 9.516, 25.016], [6.584, 0.774, 23.914], [7.7, 2.525, 23.616], [5.172, 6.023, 23.432], [6.584, 7.771, 23.914], [5.977, 2.312, 19.644], [5.215, 0.77, 25.388], [8.426, 2.51, 19.728], [8.03, 4.274, 25.433], [4.898, 9.527, 21.312], [3.851, 4.363, 21.489], [6.341, 4.228, 21.725], [7.697, 9.523, 23.619], [1.11, 6.155, 19.875], [3.92, 2.516, 25.016], [9.177, 2.522, 24.997], [10.469, 7.772, 25.363], [8.029, 0.774, 25.432], [10.425, 6.021, 23.409], [3.919, 6.017, 25.014], [5.172, 9.522, 23.433], [0.307, 1.478, 19.461], [7.476, 0.615, 20.126], [2.772, 7.766, 25.432], [6.299, 6.078, 19.861], [2.772, 4.267, 25.432], [5.215, 7.768, 25.389], [1.34, 0.767, 23.897], [4.927, 9.864, 13.687], [4.961, 6.076, 21.321], [1.34, 4.267, 23.894], [3.567, 9.526, 19.486], [2.772, 0.766, 25.437], [2.647, 5.875, 16.482], [9.177, 6.021, 24.996], [2.308, 0.697, 19.713], [7.774, 7.662, 18.012], [10.47, 4.268, 25.365], [7.205, 6.659, 14.604], [10.467, 0.771, 25.364], [5.215, 4.27, 25.39], [6.319, 7.763, 21.802], [5.173, 2.524, 23.433], [6.272, 0.776, 21.777], [3.03, 2.569, 20.047], [2.427, 4.479, 19.976], [3.755, 0.687, 21.366], [2.455, 2.515, 23.618], [7.526, 4.424, 20.084], [1.339, 7.768, 23.894], [9.176, 9.521, 24.996], [10.198, 9.489, 21.295], [7.699, 6.022, 23.617], [9.068, 7.767, 21.579], [3.76, 7.817, 21.455], [8.03, 7.771, 25.431], [6.584, 4.272, 23.915], [10.425, 9.521, 23.409], [7.196, 3.592, 13.594], [1.089, 0.793, 21.702], [6.262, 9.449, 19.877], [1.034, 9.466, 19.738], [5.147, 7.721, 12.149], [1.316, 6.797, 14.947], [7.349, 0.586, 17.919], [3.464, 2.102, 15.999], [8.795, 5.972, 19.883], [3.017, 4.57, 14.947], [0.546, 3.109, 17.541], [9.571, 5.198, 14.634], [6.242, 1.603, 13.45], [3.003, 8.253, 13.562], [0.338, 3.891, 19.329], [2.675, 1.2, 14.666], [3.662, 6.078, 19.64], [2.378, 7.814, 19.733], [0.514, 5.327, 16.788], [5.618, 1.687, 11.789], [10.176, 2.463, 21.123], [5.852, 8.79, 16.606], [0.991, 2.75, 15.825], [7.017, 2.425, 17.458], [7.875, 9.494, 14.818], [4.004, 7.107, 15.924], [7.788, 8.559, 16.348], [1.128, 4.267, 21.71], [7.9, 5.424, 13.356], [1.063, 7.82, 21.743], [2.204, 1.487, 17.795], [2.156, 9.223, 15.756], [4.365, 0.377, 16.485], [4.558, 2.956, 13.959], [8.039, 0.885, 12.595]]}, "run_times": ["melt and quench of 2 cells with the learned potential PET-MAD, 64 runs (176 atoms): 2,322 to 5,152 s each on 4 vCPUs (AMD EPYC, Intel Xeon).", "r²SCAN relaxation, 127 runs (176 atoms): 468 to 9,899 s each on 16 vCPUs (AMD EPYC, Intel Xeon).", "HSE06 single point, 4 runs (176 atoms): 691 to 1,403 s each on 16 vCPUs (AMD EPYC, Intel Xeon)."]}